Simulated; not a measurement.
{"formula": "Sr2Cu2Zn15", "space_group": "R-3m", "property": "electric field gradients and quadrupole couplings", "method": {"name": "r²SCAN", "program": "dft", "known_error": "In our tests on 74 crystals, 83 quadrupole couplings of various elements lay typically 10% from the measured ones, and within 25% four times in five, though small ones can be far off."}, "notes": ["The gradients are for atoms at rest. Vzz is the tensor's principal value of largest size. A coupling is the size of eQVzz/h, for the isotope's tabulated quadrupole moment Q (Stone, IAEA, INDC(NDS)-0833, 2021). A site's number counts its element's sites in the structure's order."], "caution": "Some of these results are doubtful; see the notes after them.", "values": {"sites": {"Sr": {"Vzz_1e21_V_per_m2": -0.28, "asymmetry": 0.0, "isotope": "87Sr", "quadrupole_coupling_size_MHz": 2.05, "highest_NQR_line_MHz": 0.341}, "Cu": {"Vzz_1e21_V_per_m2": -0.34, "asymmetry": 0.0, "Vzz_axis": "along c (towards a neighbouring Cu)", "isotope": "63Cu", "quadrupole_coupling_size_MHz": 1.81, "highest_NQR_line_MHz": 0.904}, "Zn1": {"Vzz_1e21_V_per_m2": 1.42, "asymmetry": 0.84, "isotope": "67Zn", "quadrupole_coupling_size_MHz": 4.18, "highest_NQR_line_MHz": 1.13}, "Zn2": {"Vzz_1e21_V_per_m2": -2.48, "asymmetry": 0.9, "isotope": "67Zn", "quadrupole_coupling_size_MHz": 7.33, "highest_NQR_line_MHz": 1.97}, "Zn3": {"Vzz_1e21_V_per_m2": -0.84, "asymmetry": 0.65, "isotope": "67Zn", "quadrupole_coupling_size_MHz": 2.48, "highest_NQR_line_MHz": 0.694}}}, "structure": {"cell": {"a": 9.024, "c": 13.107}, "sites": [["Sr", "6c", 0, 0, 0.3399], ["Cu", "6c", 0, 0, 0.0979], ["Zn", "9d", 0.5, 0, 0.5], ["Zn", "18f", 0.2832, 0, 0], ["Zn", "18h", 0.1655, 0.8345, 0.1774]], "relaxed_in": "r²SCAN", "starting_structure": "a calculated one from the Alexandria database"}, "ground_state": {"method": "r²SCAN", "program": "dft", "energy_above_hull_meV_per_atom": 55, "magnetic_order": "none"}, "notes_on_the_results": {"notes": ["At Cu, a coarser mesh of k-points changes the gradient by 24%.", "By Löwdin's projections, Cu's d orbitals hold 9.82 electrons, and dxy + dx²−y² − (dxz + dyz)/2 − dz² is −0.01, with z along the axis of Vzz. These counts move charge from anions to cations, so they compare only between sites with like neighbours, and to about 0.03 electron. A positive imbalance makes Vzz more positive, but uneven p orbitals, which aren't counted, often outweigh it.", "At Sr, Zn1, Zn2 and Zn3, a coarser mesh of k-points may change the gradient by up to a quarter, or by 0.04 × 10²¹ V/m² where it is small.", "Where the asymmetry is near 1, Vzz's sign and axis say little."]}, "run_times": {"this_property": ["r²SCAN single point with electric field gradients, 2 runs (19 atoms): 13 s (400 k-points) and 25 s (720 k-points) on 16 vCPUs (AMD EPYC).", "r²SCAN single point (19 atoms, 400 k-points): 22 s on 16 vCPUs (AMD EPYC).", "Together these used 16 vCPU-minutes."]}}